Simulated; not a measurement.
{"film": "amorphous InGaZnO₄ of low density (5.24 g/cm³)", "defect": "one F in place of an O", "series": "F atoms in place of O in amorphous InGaZnO₄ of low density (5.24 g/cm³), from site to site", "method": "Plane-wave PAW DFT in our DFT code, at the one k-point (¼, ¼, ¼) and at the film's own fixed lattice. r²SCAN found the structures, with the middle of a smooth cutoff at 330 eV in the searches and then at 540 eV. HSE06, DD-PBE0 and HISS are single points at those structures, at 510 eV. DD-PBE0 has 1/ε∞ = 0.307 of exact exchange, by the film's calculated ε∞, and HISS is a double range-separated hybrid. An even number of electrons was relaxed without spin, and then tested for a lower magnetic state in r²SCAN, but not in the hybrids. \"HSE06, relaxed\" is no single point, but has each structure converged again in HSE06. At each charge DFT relaxed starting structures about the site. Where a first round of those gave a form of the wanted sort, with an even number of electrons, a learned potential proposed more. The lowest form of that sort was taken, which needn't be the lowest in the cell. Where hops were searched, it then settled, step by step, into any lower minimum that it reaches with its charge kept, either over less than 0.2 eV or, if that minimum is no hop away, by a way no higher than its lowest hop. The film wasn't annealed about it. At +1 it's the ion F⁻ at the chosen O's site, or within 2.5 Å of it. At −1, r²SCAN searched for a form that traps two further electrons on metals, of which one lies within 4.2 Å of that site or of the ion. Where there is none, or the level (+1/−1) lies over the conduction edge, it's a shallow donor as far as this search shows, and any such trap is at most metastable. Its starts had the ion at or beside its site, so that form and level are for an ion that has had no time to diffuse away. Parting into a neutral vacancy and a distant ion is often lower, and is estimated apart, where both were calculated. That adds the vacancy's formation energy to that of the added ion that is its cell's lowest in r²SCAN, with no interaction or barrier. Charge 0 wasn't searched, since all three traps of one electron that we tested gave it to the band in a larger cell. A formation energy has the Fermi level at the same method's conduction edge, counts F from ½F₂ and O from ½O₂ at rest, and has Kumagai and Oba's correction for a charge's images. A level (q/q′) is the Fermi level at which those charges' lowest forms tie. Unless they say otherwise, levels are counted from the same method's conduction edge in the perfect cell, with its atoms at rest, so a positive one is in the band. The valence edge is that cell's highest filled level, and a level under it means that the holes would rather be in the band. Two charges' forms may lie at different places, and what is calculated from both then includes the energy of that move. The edges are from a 2×2×2 mesh through Γ. Electrons that spread over more than a quarter of the atoms are the band's, and give no value. Atoms' charges and spins, lengths and harmonic wavenumbers are r²SCAN's, the last with all but the defect's own atoms held. A free energy adds the ideal gases, those atoms' modes and an O₂'s spin states, less the chosen O's three modes for each O of the film that those atoms include or replace, and no other change in the film's vibrations or edges. To see whether the glass itself had relaxed, each of r²SCAN's forms was undone and relaxed, which can miss a gain. A form one hop away wasn't, and may include one. It's the end of a hop that was recorded, and others may end lower. In, Ga and Zn count as bonded to O, F or N within 2.65, 2.35 and 2.5 Å, and to Cl within 0.35 more. Two anions are bonded within 2.1 Å, or 2.3 with Cl. A metal's count of O leaves out an added O₂. Its bond to O is broken or made if it passes that length by 0.15 Å on both sides. Coordinates are in Å from the middle of the defect's anions, or from the O that has most of a lone hole, as are a form's distances to the chosen site and to other forms. The film's change leaves out any atom that is added or taken out, with its bonds.", "film's_making": "The film is modelled by 8 cubic, periodic and stoichiometric cells of 168 atoms, with no surface and no hydrogen of their own. A learned potential cooled each from a melt, at 10 K/ps from 1,900 to 700 K, in a swollen box that it then released, which left it less dense, with wider voids. r²SCAN relaxed the cells to zero pressure, though a cube keeps a shear stress of about 1 GPa, and aged them: it put a vacancy (neutral, and +2) or a proton at each O, or a hydride beside each metal atom, relaxed, undid that and relaxed again, and kept any form that was over 0.04 eV lower with no O–O or metal–metal bond. A wider search can still find lower ones. A sputtered or ALD film isn't made so, and its structure may differ.", "known_errors": "At 30 sites of ten such defects in three compositions, r²SCAN's search was repeated with up to twice the starts and other random shakes. Of their 55 forms, 51 kept their energy within 0.05 eV. The other four differed by 0.3 to 0.5 eV (20 to 35% of r²SCAN's mean gap), two each way, so a search can miss a lower form. The two that fell were among the five traps beside F or Cl, so the level (+1/−1) may well be too high, there by 0.15 eV. In cells four times as large, relaxed again in r²SCAN at the lower cutoff and with no new search, 55 formation energies moved by 0.13 eV, and 39 levels by 0.12 (root mean squares; both about 9% of that gap). Those of charged added O, of two holes and of two trapped electrons moved by up to 0.5. At the same structures, 16 r²SCAN levels differed in VASP by 0.04 eV, and 47 formation energies by 0.08 (root mean squares; 3 and 6% of that gap). From each method's conduction edge, 27 two-electron levels of added O, and of N, F or Cl in an O's place, lay on average 0.60 eV higher in r²SCAN than in the RPA with G₀W₀'s edge, and 0.42 higher in HSE06 (20 and 14% of G₀W₀'s gap). DD-PBE0's and HISS's differed from the RPA's by 2 and 4% of it (root mean squares).", "lab_check": "No energy or level of this defect in an amorphous film was compared with a measurement, so those and their trends with composition are unchecked. In crystals, the enthalpies of making ZnF₂ and GaF₃ from their metals' oxides and F₂, with O₂ given off, were compared with measured ones, at 298 K and with r²SCAN's harmonic modes. HSE06's were 2.5% off (0.05 eV for each F; a root mean square), within our bar of 0.2 eV, r²SCAN's and DD-PBE0's 3%, and HISS's 6%. In crystalline In₂O₃ and ZnO, r²SCAN's search found no form that traps further electrons. That agrees with measured films of In₂O₃ and (Mg,Zn)O, in which F is a shallow donor, though most of their F gives no carrier. HSE06's gap of amorphous InGaZnO₄ is 21% under measured ones, and DD-PBE0's and HISS's are 8 to 9% over.", "cell": {"atoms": "In24 Ga24 Zn24 O96", "side_Å": 13.43, "film's_density_g/cm³": 5.24}, "site": "cell 7, site 142 (Ga2Zn2), an O that was chosen at random, apart from its cell's others", "that_O_in_the_perfect_film": {"its_metals_(and_how_many_O_each_has)": "Ga at 1.86 Å (4 O), Ga at 1.90 Å (4 O), Zn at 2.03 Å (4 O), Zn at 2.27 Å (4 O)", "Bader_charge_e": -1.33, "electron's_potential_energy_over_the_mean_at_O_eV": -0.65, "atoms_within_3.5_Å_of_it_xyz": "O 0.00 0.00 0.00; Ga 0.49 -1.02 1.47; Ga 1.27 0.97 -1.04; Zn -1.80 -0.39 -0.85; Zn -0.78 2.04 0.63; O 0.47 2.60 -0.67; O 0.49 0.15 2.87; O -2.55 1.41 0.08; O 2.96 0.52 -0.50; O 1.94 -2.07 1.13; O -0.76 -2.32 1.89; O 1.23 0.49 -2.82; O -1.94 0.64 -2.48; O -2.72 -1.96 -0.47"}, "cell's_gap_eV": {"r²SCAN": 1.35, "HSE06": 2.48, "DD-PBE0": 3.72, "HISS": 3.36, "HSE06, relaxed": 2.5}, "calculated_static_permittivity_in_the_correction": 10.0, "charges": [{"charge": "+1", "starting_structures": "35, of which 1 went to another place or bonding", "it_is": "a fluoride ion", "its_anions": [{"atom": "F", "its_metals_(and_how_many_O_each_has)": "Ga at 1.92 Å (3 O), Zn at 2.13 Å (3 O), Zn at 2.21 Å (3 O)", "Bader_charge_e": -0.79}], "from_the_chosen_site_Å": 0.35, "film's_change": {"furthest_move": "Zn by 1.64 Å", "move_over_0.5_Å": "5 Zn, 6 O, 1 Ga and 1 In", "bonds_broken": "4 In–O and 7 Zn–O", "bonds_made": "3 In–O, 1 Ga–O and 4 Zn–O"}, "atoms_within_3.5_Å_xyz": "F 0.00 0.00 0.00; Ga 0.71 -0.97 1.49; Zn -1.93 -0.24 -0.88; Zn -0.41 2.09 0.58; O 0.73 0.44 2.62; O -2.25 1.67 -0.07; O 0.93 2.64 -0.64; O -0.63 -2.21 1.74; Ga 2.12 1.44 -1.38; O 2.08 -1.99 0.96; O 3.12 0.37 -0.33; O -2.60 -1.88 -0.47; O 1.35 0.64 -2.89; O -2.07 0.64 -2.56", "its_own_atoms'_wavenumbers_cm⁻¹": [408, 241, 209], "formation_energy_eV": {"r²SCAN": -0.43, "HSE06": -0.27, "DD-PBE0": 0.24, "HISS": 0.1, "HSE06, relaxed": -0.21}, "of_which_the_images'_correction_in_r²SCAN_eV": 0.05, "to_add_for_a_free_energy_eV": {"against": "1 bar of F₂ and 0.2 bar of O₂"}}, {"charge": "−1", "starting_structures": "40, of which 18 shared their charge with a band, or had no bond to hold it", "it_is": "a fluoride ion, with two electrons trapped near it", "its_anions": [{"atom": "F", "its_metals_(and_how_many_O_each_has)": "Zn at 1.99 Å (3 O), In at 2.33 Å (5 O)", "Bader_charge_e": -0.82}], "trapped_electrons": {"of_the_highest_filled_level": "Ga with 3 O has 20% (and gains 0.66 e), Ga with 3 O has 17% (and gains 0.54 e)", "closest_of_those_metals": "Ga–Ga at 2.56 Å, against 3.29 in the perfect film"}, "from_the_chosen_site_Å": 2.88, "film's_change": {"furthest_move": "Zn by 1.52 Å", "move_over_0.5_Å": "1 Zn", "bonds_broken": "2 Zn–O", "bonds_made": "1 Zn–O"}, "atoms_within_3.5_Å_xyz": "F 0.00 0.00 0.00; Zn -1.70 0.98 -0.32; In 1.71 -1.40 -0.76; O 2.84 0.34 -0.34; O 1.33 -0.11 -2.55; Ga 1.99 1.34 -1.60; O 0.04 -2.57 -1.47; O -2.06 0.31 -2.24; O -2.91 0.33 1.00; O 1.03 2.76 -0.98; In -0.63 -1.07 -2.93; Ga 0.33 1.54 2.82; O 1.91 -2.54 1.09; Ga 1.00 3.08 0.89; O 1.81 0.36 2.84; O -0.88 0.13 3.33", "its_own_atoms'_wavenumbers_cm⁻¹": [338, 176, 159], "trapped_electrons'_Kohn–Sham_level_from_the_conduction_edge_eV": {"r²SCAN": -0.98, "HSE06": -1.68, "DD-PBE0": -2.78, "HISS": -2.25, "HSE06, relaxed": -1.68}, "formation_energy_eV": {"r²SCAN": 0.66, "HSE06": 0.58, "DD-PBE0": 0.14, "HISS": 0.48, "HSE06, relaxed": 0.53}, "of_which_the_images'_correction_in_r²SCAN_eV": 0.12, "to_add_for_a_free_energy_eV": {"against": "1 bar of F₂ and 0.2 bar of O₂", "100 °C": -0.09}}], "between_the_charges'_forms_in_r²SCAN_Å": {"+1 and −1": 2.9}, "levels_from_the_conduction_edge_eV": {"(+1/−1)": {"r²SCAN": 0.55, "HSE06": 0.42, "DD-PBE0": -0.05, "HISS": 0.19, "HSE06, relaxed": 0.37}}, "stablest_of_these_charges_at_the_conduction_edge,_before_any_hop": {"r²SCAN": "+1", "HSE06": "+1", "DD-PBE0": "−1", "HISS": "+1", "HSE06, relaxed": "+1"}, "those_methods_agree_on_it": false, "formation_energy_of_this_site's_bare_vacancy,_before_any_settling_elsewhere,_by_charge_eV": {"+2": {"r²SCAN": 3.56, "HSE06": 3.73, "DD-PBE0": 4.8, "HISS": 4.61, "HSE06, relaxed": 3.81}, "0": {"r²SCAN": 4.25, "HSE06": 4.13, "DD-PBE0": 4.25, "HISS": 4.56, "HSE06, relaxed": 4.13}}, "energy_of_filling_it_from_½F₂,_with_electrons_at_the_conduction_edge_eV": {"from charge 0 to +1": {"r²SCAN": -4.68, "HSE06": -4.4, "DD-PBE0": -4.01, "HISS": -4.46, "HSE06, relaxed": -4.34}, "from charge +2 to +1": {"r²SCAN": -4.0, "HSE06": -4.0, "DD-PBE0": -4.56, "HISS": -4.51, "HSE06, relaxed": -4.02}}, "if_it_parts_into_that_vacancy_and_a_distant_ion": {"added_ions_compared_in_this_cell": 2, "formation_energy_of_the_lowest_at_−1_eV": {"r²SCAN": -3.32, "HSE06": -3.25, "DD-PBE0": -3.81, "HISS": -3.79, "HSE06, relaxed": -3.3}, "its_sum_with_the_neutral_vacancy's_eV": {"r²SCAN": 0.93, "HSE06": 0.88, "DD-PBE0": 0.44, "HISS": 0.77, "HSE06, relaxed": 0.83}, "that_sum_over_the_searched_form_at_−1_eV": {"r²SCAN": 0.27, "HSE06": 0.31, "DD-PBE0": 0.3, "HISS": 0.3, "HSE06, relaxed": 0.29}, "level_(+1/−1)_with_that_sum,_from_the_conduction_edge_eV": {"r²SCAN": 0.68, "HSE06": 0.58, "DD-PBE0": 0.1, "HISS": 0.34, "HSE06, relaxed": 0.52}}, "notes": ["At charge +1, this is the form into which it settled while its hops were searched, 0.04 eV under the first search's lowest in r²SCAN. ", "At charge −1 the ion lies 2.9 Å from its site, so that form may be better seen as an added ion near a neutral vacancy.", "At charge +1, the film doesn't go back once the defect is undone, but in r²SCAN stays 0.65 eV over where it began.", "In r²SCAN, HSE06, HISS and relaxed HSE06 it's a shallow donor here, unless the ion can leave its site behind, and this form at −1 is at most metastable."], "note_on_the_runs": "A run of rough relaxations has up to four, with the time of all and the steps of the longest.", "run_times": ["rough r²SCAN relaxations of a search, in our DFT code, 38 runs (168 atoms): 121 to 3,319 s each on 4 vCPUs (AMD EPYC, AMD EPYC 9755, Intel Xeon).", "relaxations with a learned potential, and not DFT (168 atoms): 6 s on one shared H100.", "r²SCAN relaxation and single point, in our DFT code, 4 runs (168 atoms): 243 to 708 s each on 8 vCPUs (AMD EPYC 9755, Intel Xeon).", "single points in HSE06, DD-PBE0, HISS, with the search for lower states, in our DFT code, 3 runs (168 atoms): 42 to 65 s each on one H100.", "HSE06 relaxation and single point, in our DFT code, 3 runs (168 atoms): 23 to 25 s each on one H100.", "r²SCAN force constants by finite differences, in our DFT code, 4 runs (168 atoms): 243 to 327 s each on 8 vCPUs (AMD EPYC, AMD EPYC 9755).", "the molecule F₂ in each method, with its modes, in our DFT code (2 atoms): 117 s on 8 vCPUs (AMD EPYC).", "the molecule O₂ in each method, in our DFT code (2 atoms): 46 s on one H200.", "rough r²SCAN relaxations of a search, in our DFT code (168 atoms): 51 s on 8 vCPUs (AMD EPYC).", "r²SCAN relaxation and single point, in our DFT code (168 atoms): 15 s on one H200.", "single points in HSE06, DD-PBE0, HISS, with the search for lower states, in our DFT code (168 atoms): 51 s on one H200.", "HSE06 relaxation and single point, in our DFT code (168 atoms): 26 s on one H200.", "single points in r²SCAN, HSE06, DD-PBE0, HISS, with the search for lower states, in our DFT code (168 atoms): 134 s on one H200.", "single points in HSE06, with the search for lower states, in our DFT code (168 atoms): 38 s on one H200."]}